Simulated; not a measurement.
{"formula": "Ba3AsN", "space_group": "C2/m", "property": "infrared spectrum", "method": {"name": "r²SCAN+rVV10, from the harmonic vibrations at Γ and the Born charges, with the response to a field in r²SCAN", "program": "dft", "known_error": "In our tests of r²SCAN on 200 measured infrared and Raman lines of 41 crystals, half of the frequencies were within 1.6% and nine in ten within 7%, soft ones worst, but no intensity was compared with a measurement."}, "notes": ["By symmetry, the optical modes are 7Ag + 5Bg, seen in Raman spectra alone; and 6Au + 9Bu, seen in infrared spectra alone.", "Only a few kinds of bond are examined in naming a mode's motion, so it may also stretch others.", "The lines are at their harmonic, transverse frequencies, and a negative one is imaginary. Stability away from Γ wasn't calculated. Intensities are areas, averaged over directions and for a mole of the formula as it's written. A relative one has the largest as 100, and is null where symmetry forbids the line. Brackets give the direction of the field that is absorbed. Only the main shares of the kinetic energy are given.", "The remaining notes are on the crystal's structure and ground state.", "The gap in r²SCAN+rVV10 is typically 20 to 30% too narrow, by our tests."], "caution": "Some of these results are doubtful; see the notes after them.", "structure": {"cell": {"a": 12.582, "b": 7.268, "c": 6.623, "beta": 95.31}, "sites": [["Ba", "4i", 0.165, 0, 0.302], ["Ba", "8j", 0.0825, 0.2468, 0.7767], ["As", "4i", 0.335, 0, 0.7542], ["N", "2a", 0, 0, 0], ["N", "2c", 0, 0, 0.5]], "relaxed_in": "r²SCAN+rVV10", "starting_structure": "a calculated one from the Alexandria database"}, "values": {"infrared_active_lines": 15, "strongest_line_cm-1": 222, "its_intensity_km_per_mol": 1627, "total_intensity_km_per_mol": 5072, "highest_polar_longitudinal_frequency_cm-1": 466, "lines": [{"frequency_cm-1": -12, "symmetry": "Bg", "relative_intensity": null, "raman_active": true, "kinetic_energy": "Ba 100%"}, {"frequency_cm-1": 32, "symmetry": "Au (∥ b)", "relative_intensity": 0, "raman_active": false, "kinetic_energy": "Ba 100%"}, {"frequency_cm-1": 50, "symmetry": "Bg", "relative_intensity": null, "raman_active": true, "kinetic_energy": "Ba 98%"}, {"frequency_cm-1": 55, "symmetry": "Bu (⊥ b)", "relative_intensity": 19, "raman_active": false, "kinetic_energy": "As 84%, Ba 16%"}, {"frequency_cm-1": 60, "symmetry": "Ag", "relative_intensity": null, "raman_active": true, "kinetic_energy": "Ba 95%"}, {"frequency_cm-1": 61, "symmetry": "Bg", "relative_intensity": null, "raman_active": true, "kinetic_energy": "Ba 89%"}, {"frequency_cm-1": 64, "symmetry": "Ag", "relative_intensity": null, "raman_active": true, "kinetic_energy": "Ba 62%, As 38%"}, {"frequency_cm-1": 73, "symmetry": "Au (∥ b)", "relative_intensity": 20, "raman_active": false, "kinetic_energy": "As 83%, Ba 17%"}, {"frequency_cm-1": 74, "symmetry": "Ag", "relative_intensity": null, "raman_active": true, "kinetic_energy": "As 55%, Ba 45%"}, {"frequency_cm-1": 85, "symmetry": "Au (∥ b)", "relative_intensity": 0, "raman_active": false, "kinetic_energy": "Ba 99%"}, {"frequency_cm-1": 85, "symmetry": "Bu (⊥ b)", "relative_intensity": 13, "raman_active": false, "kinetic_energy": "As 52%, Ba 47%"}, {"frequency_cm-1": 87, "symmetry": "Bg", "relative_intensity": null, "raman_active": true, "kinetic_energy": "As 78%, Ba 22%"}, {"frequency_cm-1": 94, "symmetry": "Bu (⊥ b)", "relative_intensity": 8, "raman_active": false, "kinetic_energy": "Ba 70%, As 30%"}, {"frequency_cm-1": 98, "symmetry": "Au (∥ b)", "relative_intensity": 0, "raman_active": false, "kinetic_energy": "Ba 99%"}, {"frequency_cm-1": 101, "symmetry": "Bu (⊥ b)", "relative_intensity": 0, "raman_active": false, "kinetic_energy": "Ba 97%"}, {"frequency_cm-1": 103, "symmetry": "Ag", "relative_intensity": null, "raman_active": true, "kinetic_energy": "As 83%, Ba 17%"}, {"frequency_cm-1": 110, "symmetry": "Bg", "relative_intensity": null, "raman_active": true, "kinetic_energy": "Ba 91%"}, {"frequency_cm-1": 112, "symmetry": "Ag", "relative_intensity": null, "raman_active": true, "kinetic_energy": "Ba 83%, As 17%"}, {"frequency_cm-1": 134, "symmetry": "Ag", "relative_intensity": null, "raman_active": true, "kinetic_energy": "Ba 98%"}, {"frequency_cm-1": 135, "symmetry": "Bu (⊥ b)", "relative_intensity": 0, "raman_active": false, "kinetic_energy": "Ba 98%"}, {"frequency_cm-1": 167, "symmetry": "Ag", "relative_intensity": null, "raman_active": true, "kinetic_energy": "Ba 100%"}, {"frequency_cm-1": 222, "symmetry": "Bu (⊥ b)", "relative_intensity": 100, "raman_active": false, "kinetic_energy": "N 97%", "motion": "stretches Ba–N"}, {"frequency_cm-1": 232, "symmetry": "Au (∥ b)", "relative_intensity": 0, "raman_active": false, "kinetic_energy": "N 100%", "motion": "stretches Ba–N"}, {"frequency_cm-1": 238, "symmetry": "Bu (⊥ b)", "relative_intensity": 2, "raman_active": false, "kinetic_energy": "N 98%", "motion": "stretches Ba–N"}, {"frequency_cm-1": 351, "symmetry": "Au (∥ b)", "relative_intensity": 69, "raman_active": false, "kinetic_energy": "N 97%", "motion": "stretches Ba–N"}, {"frequency_cm-1": 357, "symmetry": "Bu (⊥ b)", "relative_intensity": 78, "raman_active": false, "kinetic_energy": "N 97%", "motion": "stretches Ba–N"}, {"frequency_cm-1": 465, "symmetry": "Bu (⊥ b)", "relative_intensity": 0, "raman_active": false, "kinetic_energy": "N 99%", "motion": "stretches Ba–N"}]}, "ground_state": {"method": "r²SCAN+rVV10", "program": "dft", "energy_above_hull_meV_per_atom": 0, "magnetic_order": "none"}, "notes_on_the_results": {"notes": ["The Born charges, as means over directions and each element's atoms, are 2.68 for Ba, −3.68 for As and −4.35 for N. A line's dipole needn't follow from the mean Born charges, since their principal values run from −5.39 to −3.41 for N.", "The lowest vibration at Γ, at 12i cm⁻¹, is too near zero to tell whether the crystal would distort."]}, "run_times": {"this_property": ["r²SCAN+rVV10 finite-difference Γ-point phonons with their ground state (10 atoms, 84 k-points): 3.0 min on 16 vCPUs (Intel Xeon).", "r²SCAN DFPT permittivity and Born charges with their ground state (10 atoms, 84 k-points, further k-points of its own for the field's response): 67 s on 16 vCPUs (AMD EPYC).", "Together these used 66 vCPU-minutes."]}}